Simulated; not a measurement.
{"series": "Ions by the loss of F from TiFₙCl, in the gas", "what_changes": "the number of F ligands, n", "about": "These values are gathered from the members' own records, and the series may have further members that aren't given here. A pair of members is compared in the methods that have both. The methods disagree on it if two put it in opposite orders, each by more than any stated margin, and it's otherwise too close to tell if one is within that margin. Signs are counted likewise. A percentage is null where the mean size is within the margin. Agreement between methods doesn't show that they're right.", "quantities": [{"quantity": "the threshold at 0 K of dissociative attachment, with the electron on what is lost, in eV", "methods_and_checks": ["A threshold is the least energy that an electron has to bring for the parts at rest, with no barrier or resonance calculated, and a negative one means that the step gives out energy. Single points in PySCF, in a triple-zeta basis with diffuse functions (quadruple zeta for CCSD(T)), on ωB97X-D3(BJ) structures, with a shared spin–orbit shift and, unless the value is vertical, zero-point energy. A member may never have been made. Each ion has the lowest form that any start reached. Other isomers weren't searched for, and may lie lower. Thresholds of attachment aren't checked against measurements."], "members": [{"member": "e⁻ + TiFCl → TiCl + F⁻", "ωB97M-V": 3.05, "PBE0-D3(BJ)": 3.02, "r²SCAN-D4": 3.11, "B2GP-PLYP-D3(BJ)": 3.07, "CCSD(T)": 3.21}, {"member": "e⁻ + TiF2Cl → TiFCl + F⁻", "ωB97M-V": 2.84, "PBE0-D3(BJ)": 2.9, "r²SCAN-D4": 3.1, "B2GP-PLYP-D3(BJ)": 2.86, "CCSD(T)": 3.04}, {"member": "e⁻ + TiF3Cl → TiF2Cl + F⁻", "ωB97M-V": 2.1, "PBE0-D3(BJ)": 2.25, "r²SCAN-D4": 2.62, "B2GP-PLYP-D3(BJ)": 2.25, "CCSD(T)": 2.32}], "agreement": {"margin": 0.05, "all methods": {"on_each_member's_sign": {"agree": 3, "disagree": 0}, "on_each_pair's_order": {"agree": 2, "disagree": 0, "too_close_to_tell": 1}}, "PBE0-D3(BJ) against ωB97M-V": {"on_each_member's_sign": {"agree": 3, "disagree": 0}, "on_each_pair's_order": {"agree": 3, "disagree": 0}, "mean_difference": 0.06, "mean_absolute_difference_as_percent_of_the_mean_size": 3.0, "mean_absolute_difference_in_changes_between_members_as_percent_of_their_mean_size": 18.9}, "r²SCAN-D4 against ωB97M-V": {"on_each_member's_sign": {"agree": 3, "disagree": 0}, "on_each_pair's_order": {"agree": 2, "disagree": 0, "too_close_to_tell": 1}, "mean_difference": 0.28, "mean_absolute_difference_as_percent_of_the_mean_size": 10.5, "mean_absolute_difference_in_changes_between_members_as_percent_of_their_mean_size": 48.4}, "B2GP-PLYP-D3(BJ) against ωB97M-V": {"on_each_member's_sign": {"agree": 3, "disagree": 0}, "on_each_pair's_order": {"agree": 3, "disagree": 0}, "mean_difference": 0.0633, "mean_absolute_difference_as_percent_of_the_mean_size": 2.4, "mean_absolute_difference_in_changes_between_members_as_percent_of_their_mean_size": 13.7}, "CCSD(T) against ωB97M-V": {"on_each_member's_sign": {"agree": 3, "disagree": 0}, "on_each_pair's_order": {"agree": 3, "disagree": 0}, "mean_difference": 0.193, "mean_absolute_difference_as_percent_of_the_mean_size": 7.3, "mean_absolute_difference_in_changes_between_members_as_percent_of_their_mean_size": 6.3}}}, {"quantity": "the threshold at 0 K of dissociative ionisation, in eV", "methods_and_checks": ["A threshold is the least energy that an electron has to bring for the parts at rest, with no barrier or resonance calculated, and a negative one means that the step gives out energy. Single points in PySCF, in a triple-zeta basis with diffuse functions (quadruple zeta for CCSD(T)), on ωB97X-D3(BJ) structures, with a shared spin–orbit shift and, unless the value is vertical, zero-point energy. A member may never have been made. Each ion has the lowest form that any start reached. Other isomers weren't searched for, and may lie lower. The check that follows covers only the members that are marked as within it. On 16 measured thresholds of dissociative ionisation (of halomethanes, three hydrides and three carbonyls), ωB97M-V is off by a mean of 0.25 eV (2.1%), which passes the limit of 3% that was set beforehand, as do its trends."], "members": [{"member": "e⁻ + TiFCl → TiCl⁺ + F + 2 e⁻", "ωB97M-V": 13.29, "PBE0-D3(BJ)": 13.29, "r²SCAN-D4": 13.58, "B2GP-PLYP-D3(BJ)": 13.38, "CCSD(T)": 13.55}, {"member": "e⁻ + TiF2Cl → TiFCl⁺ + F + 2 e⁻", "note": "In PBE0-D3(BJ) and r²SCAN-D4, TiFCl⁺ slid away from the electronic state that it started in.", "ωB97M-V": 14.15, "PBE0-D3(BJ)": 14.07, "r²SCAN-D4": 14.27, "B2GP-PLYP-D3(BJ)": 14.2, "CCSD(T)": 14.36}, {"member": "e⁻ + TiF3Cl → TiF2Cl⁺ + F + 2 e⁻", "ωB97M-V": 14.83, "PBE0-D3(BJ)": 14.72, "r²SCAN-D4": 14.83, "B2GP-PLYP-D3(BJ)": 14.8, "CCSD(T)": 14.91}], "agreement": {"margin": 0.05, "all methods": {"on_each_member's_sign": {"agree": 3, "disagree": 0}, "on_each_pair's_order": {"agree": 3, "disagree": 0}}, "PBE0-D3(BJ) against ωB97M-V": {"on_each_member's_sign": {"agree": 3, "disagree": 0}, "on_each_pair's_order": {"agree": 3, "disagree": 0}, "mean_difference": -0.0633, "mean_absolute_difference_as_percent_of_the_mean_size": 0.4, "mean_absolute_difference_in_changes_between_members_as_percent_of_their_mean_size": 7.1}, "r²SCAN-D4 against ωB97M-V": {"on_each_member's_sign": {"agree": 3, "disagree": 0}, "on_each_pair's_order": {"agree": 3, "disagree": 0}, "mean_difference": 0.137, "mean_absolute_difference_as_percent_of_the_mean_size": 1.0, "mean_absolute_difference_in_changes_between_members_as_percent_of_their_mean_size": 18.8}, "B2GP-PLYP-D3(BJ) against ωB97M-V": {"on_each_member's_sign": {"agree": 3, "disagree": 0}, "on_each_pair's_order": {"agree": 3, "disagree": 0}, "mean_difference": 0.0367, "mean_absolute_difference_as_percent_of_the_mean_size": 0.4, "mean_absolute_difference_in_changes_between_members_as_percent_of_their_mean_size": 7.8}, "CCSD(T) against ωB97M-V": {"on_each_member's_sign": {"agree": 3, "disagree": 0}, "on_each_pair's_order": {"agree": 3, "disagree": 0}, "mean_difference": 0.183, "mean_absolute_difference_as_percent_of_the_mean_size": 1.3, "mean_absolute_difference_in_changes_between_members_as_percent_of_their_mean_size": 11.7}}}, {"quantity": "the threshold at 0 K of dissociative attachment, with the electron on what remains, in eV", "methods_and_checks": ["A threshold is the least energy that an electron has to bring for the parts at rest, with no barrier or resonance calculated, and a negative one means that the step gives out energy. Single points in PySCF, in a triple-zeta basis with diffuse functions (quadruple zeta for CCSD(T)), on ωB97X-D3(BJ) structures, with a shared spin–orbit shift and, unless the value is vertical, zero-point energy. A member may never have been made. Each ion has the lowest form that any start reached. Other isomers weren't searched for, and may lie lower. Thresholds of attachment aren't checked against measurements."], "members": [{"member": "e⁻ + TiFCl → TiCl⁻ + F", "ωB97M-V": 5.22, "PBE0-D3(BJ)": 5.26, "r²SCAN-D4": 5.52, "B2GP-PLYP-D3(BJ)": 5.29, "CCSD(T)": 5.26}, {"member": "e⁻ + TiF2Cl → TiFCl⁻ + F", "note": "The methods disagree on the spin of TiFCl⁻: the quartet is lower in PBE0-D3(BJ) and r²SCAN-D4, by up to 0.04 eV. The relaxed TiFCl⁻ is taken as the doublet in every method. In the reference determinant of B2GP-PLYP-D3(BJ), TiFCl⁻ is a mixture of spins (⟨S²⟩ is 0.93, against 0.75 for a pure doublet), which makes B2GP-PLYP-D3(BJ) less sure.", "ωB97M-V": 4.94, "PBE0-D3(BJ)": 5.11, "r²SCAN-D4": 5.38, "B2GP-PLYP-D3(BJ)": 5.14, "CCSD(T)": 5.15}, {"member": "e⁻ + TiF3Cl → TiF2Cl⁻ + F", "note": "CCSD(T) is unsure, since its triples move it by 0.73 eV for this value. The singlet of TiF2Cl⁻ lies too close to its triplet to be sure of its spin.", "ωB97M-V": 3.98, "PBE0-D3(BJ)": 4.06, "r²SCAN-D4": 4.67, "B2GP-PLYP-D3(BJ)": 4.23, "CCSD(T)": 4.33}], "agreement": {"margin": 0.05, "all methods": {"on_each_member's_sign": {"agree": 3, "disagree": 0}, "on_each_pair's_order": {"agree": 3, "disagree": 0}}, "PBE0-D3(BJ) against ωB97M-V": {"on_each_member's_sign": {"agree": 3, "disagree": 0}, "on_each_pair's_order": {"agree": 3, "disagree": 0}, "mean_difference": 0.0967, "mean_absolute_difference_as_percent_of_the_mean_size": 2.1, "mean_absolute_difference_in_changes_between_members_as_percent_of_their_mean_size": 10.5}, "r²SCAN-D4 against ωB97M-V": {"on_each_member's_sign": {"agree": 3, "disagree": 0}, "on_each_pair's_order": {"agree": 3, "disagree": 0}, "mean_difference": 0.477, "mean_absolute_difference_as_percent_of_the_mean_size": 10.1, "mean_absolute_difference_in_changes_between_members_as_percent_of_their_mean_size": 31.5}, "B2GP-PLYP-D3(BJ) against ωB97M-V": {"on_each_member's_sign": {"agree": 3, "disagree": 0}, "on_each_pair's_order": {"agree": 3, "disagree": 0}, "mean_difference": 0.173, "mean_absolute_difference_as_percent_of_the_mean_size": 3.7, "mean_absolute_difference_in_changes_between_members_as_percent_of_their_mean_size": 14.5}, "CCSD(T) against ωB97M-V": {"on_each_member's_sign": {"agree": 3, "disagree": 0}, "on_each_pair's_order": {"agree": 3, "disagree": 0}, "mean_difference": 0.2, "mean_absolute_difference_as_percent_of_the_mean_size": 4.2, "mean_absolute_difference_in_changes_between_members_as_percent_of_their_mean_size": 25.0}}}]}